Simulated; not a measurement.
{"formula": "Ca5V3O13", "space_group": "P6_3/m", "property": "band gap", "method": {"name": "HSE06, without phonons or spin–orbit coupling", "program": "dft", "known_error": "We have no test on such magnets, and in our tests on 44 magnetic insulators of 3d metals HSE06 missed the measured gap by 0.7 eV on average."}, "notes": ["The remaining notes are on the crystal's structure and ground state.", "r²SCAN can choose the wrong magnetic order, or give one to a crystal that really has none."], "structure": {"cell": {"a": 9.872, "c": 6.879}, "sites": [["Ca", "4f", "1/3", "2/3", 0.0027], ["Ca", "6h", 0.2534, 0.0135, 0.25], ["V", "6h", 0.4037, 0.3733, 0.25], ["O", "2a", 0, 0, 0.25], ["O", "6h", 0.1649, 0.6642, 0.25], ["O", "6h", 0.5313, 0.1369, 0.25], ["O", "12i", 0.0884, 0.3396, 0.5545]], "relaxed_in": "r²SCAN", "starting_structure": "a calculated one from the Materials Project"}, "values": {"band_gap_eV": 3.43, "gap_type": "indirect, but nearly direct", "valence_top_at": "H", "conduction_bottom_at": "A", "least_direct_gap_eV": 3.44, "least_direct_gap_at": "H"}, "ground_state": {"method": "r²SCAN", "program": "dft", "energy_above_hull_meV_per_atom": 9, "band_gap_eV": 1.92, "magnetic_order": "antiferromagnetic"}, "notes_on_the_results": {"notes": ["The remaining notes are on the crystal's structure and ground state.", "The crystal's relaxation began in space group P6_3 with 42 atoms in the primitive cell, and ended within 0.03 Å of the higher symmetry of space group P6_3/m."]}, "run_times": {"this_property": ["HSE06 single point with band energies (42 atoms, 3×3×3 k-mesh, bands at 4 k-points, spin-polarised): 2.3 min on 32 vCPUs (AMD EPYC)."]}}